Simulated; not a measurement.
{"formula": "Cr2FeNi9", "space_group": "P4/mmm", "property": "optical response and colour of a metal", "method": {"name": "r²SCAN", "program": "dft", "known_error": "In our tests on 21 metals, its reflectance near 633 nm missed the measured one by 4 percentage points in the median, but by 19 to 28 in copper, TiN and AuAl₂, and in an earlier test by 38 in VN."}, "notes": ["The spectrum is that of independent particles, without local fields or spin–orbit coupling. The free electrons' damping isn't calculated, but taken as 0.1 eV. The transitions between bands are smeared by 0.1 eV, and their lifetimes, which would smooth peaks and dips, are left out.", "A reflectance is a flat surface's at normal incidence, and the colour is that of its mirror reflection in daylight. They and ε are means over polarisations. The film is free-standing and has that mean ε, and the sunlight is AM1.5G. The sphere is far smaller than the wavelength, and a value for a range is a mean over photon energy.", "These are the figures of the magnetic order that is given, and can change much with that order. The plasma energy and colour can be far off if the moments are false.", "The lowest plasmon is taken as the first energy at which ε₁ rises through zero with an ε₂ under 2, or under 5 if that zero is sharp. The strongest peak of energy loss can lie far higher. Over 8 eV ε₁ often grazes zero, so the plasmon can be many eV wide, and another zero could have counted. Its energy hasn't been tested against measurement.", "The remaining notes are on the crystal's structure and ground state.", "r²SCAN puts the magnetic metals Cr, Fe and Co too low in energy beside many of their compounds, so one that has been made can seem unstable, most of all where that element is among its competing phases.", "r²SCAN can give a metal moments that are too large, or that the real one lacks, and can choose the wrong order."], "values": {"unscreened_plasma_energy_of_free_electrons_eV": 3.65, "least_unscreened_plasma_energy_over_polarisations_eV": 3.08, "polarisation_of_plasmon_and_onset": "across c", "lowest_plasmon_eV": 11.97, "interband_onset_eV": null, "reflectance_percent": {"450 nm": 65, "550 nm": 64, "633 nm": 64, "650 nm": 64}, "permittivity_at_633_nm": {"ε1": -6.4, "ε2": 31}, "interband_ε2": {"0.5 eV": 82, "0.75 eV": 63, "1 eV": 45, "1.25 eV": 43, "1.5 eV": 38, "2 eV": 30, "3 eV": 17, "5 eV": 5.4}, "plasmonic_quality_−ε1/ε2_at_633_nm": 0.21, "colour_CIELAB": {"L*": 84, "a*": -1, "b*": 0, "C*": 1}, "sunlight_absorbed_by_an_opaque_piece_percent": 33, "daylight_through_a_10_nm_film_percent": 14, "width_of_hyperbolic_range_eV": 0.0, "absorption_of_a_small_sphere_in_water_um2_per_um3": {"400 to 700 nm": 11, "700 to 1350 nm": 3.5}, "mean_interband_ε2_from_800_to_2500_nm": 52}, "structure": {"cell": {"a": 3.528, "c": 10.594}, "sites": [["Cr", "2g", 0, 0, 0.3341], ["Fe", "1a", 0, 0, 0], ["Ni", "1c", 0.5, 0.5, 0], ["Ni", "2e", 0, 0.5, 0.5], ["Ni", "2h", 0.5, 0.5, 0.3318], ["Ni", "4i", 0, 0.5, 0.1635]], "relaxed_in": "r²SCAN", "starting_structure": "a calculated one from the Alexandria database"}, "ground_state": {"method": "r²SCAN", "program": "dft", "energy_above_hull_meV_per_atom": 21, "magnetic_order": "ferromagnetic"}, "notes_on_the_results": {"notes": ["The free electrons' plasma energy is 3.65 eV (3.9 across c and 3.1 along c). The plasmon is given for light polarised across c, where the crystal conducts best. With the transitions between bands, the lowest plasmon lies at 11.97 eV, where that polarisation's ε₁ rises through zero and ε₂, with the free electrons' part, is 1.8.", "Up to 8 eV, the mean ε₂ of the transitions between bands has a local peak of 7.0 at 5.5 eV. For light polarised across c, the ε₂ of the transitions between bands is already over 1 at 0.3 eV, the lowest energy that is looked at, so no onset is given. A clear window, in which it stays under 1 just above the plasmon, is looked for only where the plasmon lies under 5 eV.", "At 633 nm, depending on the polarisation, it reflects 63% across c and 67% along c, a contrast of 4 points.", "The absorption of a small sphere of it in water has no strong, clear peak between 0.5 and 5 eV, but rises to 98 μm² per μm³ by 5 eV. The sphere's plasmon needs ε₁ near −3.5 and a small ε₂."]}, "run_times": {"this_property": ["r²SCAN single point with independent-particle optics (12 atoms, 726 k-points, 104 empty bands, k·p interpolation between the k-points, spin-polarised): 43 min on 16 vCPUs (AMD EPYC)."]}}